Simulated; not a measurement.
{"formula": "Ca4O(PO4)2", "space_group": "P2_1", "property": "Pockels effect", "method": {"name": "r²SCAN perturbation theory for χ⁽²⁾, the Raman tensors, the Born charges and the vibrations at Γ, in a clamped cell at 0 K and at low optical frequency", "program": "The DFT code, with our own scripts for combining those by Veithen, Gonze and Ghosez's formula", "known_error": "In our tests on ten bulk crystals with gaps over 1.5 eV in r²SCAN, a main entry was typically 16% from the measured one and 0.6 to 1.3 times it, but three or four times off against films of AlN and GaN, and other entries were rougher."}, "notes": ["r is in Voigt's notation, with x, y and z along a, b and c. Symmetry gives the entries that aren't listed, and all change sign in the inverted crystal.", "Each largest value is over all polarisations of the light and directions of the field. The field's sense, which isn't given, is the one that makes r positive, and its parts' signs follow that.", "A field E changes the refractive index n by −n³rE/2.", "The electrons' and the ions' parts are given for the six largest entries only.", "The remaining notes are on the crystal's structure and ground state.", "The gap in r²SCAN is typically 20 to 30% too narrow, by our tests."], "structure": {"cell": {"a": 6.999, "b": 11.944, "c": 9.432, "beta": 90.85}, "sites": [["Ca", "2a", 0.0133, 0, 0.3628], ["Ca", "2a", 0.0324, 0.7748, 0.8935], ["Ca", "2a", 0.2301, 0.2348, 0.4683], ["Ca", "2a", 0.248, 0.5098, 0.0127], ["Ca", "2a", 0.2583, 0.0395, 0.7436], ["Ca", "2a", 0.2708, 0.7312, 0.2526], ["Ca", "2a", 0.4675, 0.2297, 0.1027], ["Ca", "2a", 0.4867, 0.9848, 0.4127], ["P", "2a", 0.2319, 0.3229, 0.7852], ["P", "2a", 0.239, 0.008, 0.0895], ["P", "2a", 0.2368, 0.4726, 0.3198], ["P", "2a", 0.2904, 0.7571, 0.6248], ["O", "2a", 0.0425, 0.2985, 0.7064], ["O", "2a", 0.0797, 0.5491, 0.2612], ["O", "2a", 0.0825, 0.958, 0.9929], ["O", "2a", 0.096, 0.6955, 0.6263], ["O", "2a", 0.1653, 0.1172, 0.1596], ["O", "2a", 0.2089, 0.4347, 0.4745], ["O", "2a", 0.2288, 0.2952, 0.9446], ["O", "2a", 0.2309, 0.0592, 0.5099], ["O", "2a", 0.2476, 0.3655, 0.227], ["O", "2a", 0.2645, 0.6932, 0.0156], ["O", "2a", 0.2705, 0.4509, 0.774], ["O", "2a", 0.2901, 0.9293, 0.2137], ["O", "2a", 0.2891, 0.8419, 0.75], ["O", "2a", 0.3276, 0.8143, 0.4835], ["O", "2a", 0.3851, 0.2528, 0.7113], ["O", "2a", 0.4137, 0.0373, -0.0014], ["O", "2a", 0.4218, 0.5406, 0.314], ["O", "2a", 0.4585, 0.6748, 0.6578]], "relaxed_in": "r²SCAN", "starting_structure": "a measured one from the Crystallography Open Database"}, "values": {"largest_r_pm_per_V": 0.62, "largest_n3r_pm_per_V": 2.96, "largest_n3r_over_the_permittivity_along_the_field_pm_per_V": 0.27, "of_the_largest_r": {"light_polarised": "at θ = 51° from z and φ = 81° from x", "field": "at θ = 67° from z and φ = 152° from x", "electrons_part_pm_per_V": 0.03, "ions_part_pm_per_V": 0.59, "clamped_permittivity_along_the_field": 11.0, "vibrations_that_give_most": [{"frequency_cm-1": 60, "part_pm_per_V": 0.31, "kinetic_energy": "60% on O and 36% on Ca"}]}, "of_the_largest_n3r_over_the_permittivity": {"light_polarised": "at θ = 53° from z and φ = 81° from x", "field": "at θ = 77° from z and φ = 147° from x", "refractive_index": 1.679, "r_pm_per_V": 0.61, "electrons_part_pm_per_V": 0.03, "ions_part_pm_per_V": 0.58, "clamped_permittivity_along_the_field": 10.7, "vibrations_that_give_most": [{"frequency_cm-1": 60, "part_pm_per_V": 0.28, "kinetic_energy": "60% on O and 36% on Ca"}]}, "r_pm_per_V": {"r41": 0.5, "r22": -0.46, "r43": -0.26, "r61": 0.14, "r12": 0.11, "r63": 0.03, "r32": 0.01, "r52": -0.01}, "electrons_parts_pm_per_V": {"r41": 0.04, "r22": -0.02, "r43": 0.01, "r61": 0.04, "r12": 0.04, "r63": 0.04}, "ions_parts_pm_per_V": {"r41": 0.46, "r22": -0.44, "r43": -0.27, "r61": 0.1, "r12": 0.07, "r63": -0.01}, "refractive_indices_for_light_polarised": {"at θ = 77° from z and φ = 180° from x": 1.675, "along b": 1.677, "at θ = 13° from z and φ = 0° from x": 1.684}}, "measured": ["Measured: refractive index 1.656 (at 589 nm, greatest principal value).", "Measured: refractive index 1.643 (monoclinic (hilgenstockite), at 589 nm, least principal value).", "Measured: refractive index 1.65 (at 589 nm, least principal value)."], "ground_state": {"method": "r²SCAN", "program": "dft", "energy_above_hull_meV_per_atom": 0, "magnetic_order": "none"}, "notes_on_the_results": {"notes": ["The electrons' response keeps r²SCAN's own gap, which is about 5.1 eV on its k-mesh, though a mesh can miss the band edges. The cell is clamped, as above its acoustic resonances, so the part that a piezoelectric strain adds is left out.", "An assumed error of 0.06 eV/Å² in the force constants could change the largest r by about 0.12 pm/V.", "The product n³r is largest for about the same light and field as r.", "An assumed error of 0.06 eV/Å² in the force constants could change the r in the largest n³r over the permittivity by about 0.12 pm/V."]}, "run_times": {"this_property": ["r²SCAN DFPT Raman tensors and χ⁽²⁾ with their ground state (60 atoms, 4 k-points, 24-point k-mesh for the density and further k-points of its own for the field's response): 4.6 min on 16 vCPUs (Intel Xeon).", "r²SCAN DFPT Γ-point phonons, permittivity and Born charges with their ground state (60 atoms, 12 k-points, further k-points of its own for the field's response): 6.9 min on 16 vCPUs (AMD EPYC).", "Together these used 3.1 vCPU-hours."]}}